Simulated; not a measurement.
{"formula": "Y2Rh5InB2", "space_group": "P4/mbm", "property": "optical response and colour of a metal", "method": {"name": "r²SCAN", "program": "dft", "known_error": "In our tests on 21 metals, its reflectance near 633 nm missed the measured one by 4 percentage points in the median, but by 19 to 28 in copper, TiN and AuAl₂, and in an earlier test by 38 in VN."}, "notes": ["The spectrum is that of independent particles, without local fields or spin–orbit coupling. The free electrons' damping isn't calculated, but taken as 0.1 eV. The transitions between bands are smeared by 0.1 eV, and their lifetimes, which would smooth peaks and dips, are left out.", "A reflectance is a flat surface's at normal incidence, and the colour is that of its mirror reflection in daylight. They and ε are means over polarisations. The film is free-standing and has that mean ε, and the sunlight is AM1.5G. The sphere is far smaller than the wavelength, and a value for a range is a mean over photon energy.", "The lowest plasmon is taken as the first energy at which ε₁ rises through zero with an ε₂ under 2, or under 5 if that zero is sharp. The strongest peak of energy loss can lie far higher. Over 8 eV ε₁ often grazes zero, so the plasmon can be many eV wide, and another zero could have counted. Its energy hasn't been tested against measurement."], "structure": {"cell": {"a": 9.612, "c": 3.203}, "sites": [["Y", "4g", 0.176, 0.676, 0], ["Rh", "2c", 0, 0.5, 0.5], ["Rh", "8j", 0.0705, 0.2269, 0.5], ["In", "2a", 0, 0, 0], ["B", "4g", 0.3793, 0.8793, 0]], "relaxed_in": "r²SCAN", "starting_structure": "a calculated one from the Alexandria database"}, "values": {"unscreened_plasma_energy_of_free_electrons_eV": 3.04, "least_unscreened_plasma_energy_over_polarisations_eV": 2.53, "polarisation_of_plasmon_and_onset": "along c", "lowest_plasmon_eV": 12.79, "interband_onset_eV": null, "reflectance_percent": {"450 nm": 45, "550 nm": 49, "633 nm": 50, "650 nm": 50}, "permittivity_at_633_nm": {"ε1": 3.9, "ε2": 19}, "interband_ε2": {"0.5 eV": 41, "0.75 eV": 47, "1 eV": 32, "1.25 eV": 23, "1.5 eV": 20, "2 eV": 19, "3 eV": 13, "5 eV": 12}, "colour_CIELAB": {"L*": 75, "a*": 0, "b*": 4, "C*": 4}, "sunlight_absorbed_by_an_opaque_piece_percent": 47, "daylight_through_a_10_nm_film_percent": 26, "width_of_hyperbolic_range_eV": 0.0, "absorption_of_a_small_sphere_in_water_um2_per_um3": {"400 to 700 nm": 15, "700 to 1350 nm": 5.8}, "mean_interband_ε2_from_800_to_2500_nm": 33}, "ground_state": {"method": "r²SCAN", "program": "dft", "energy_above_hull_meV_per_atom": 0, "magnetic_order": "none"}, "notes_on_the_results": {"notes": ["The free electrons' plasma energy is 3.04 eV (2.5 across c and 3.9 along c). The plasmon is given for light polarised along c, where the crystal conducts best. That polarisation's ε₁ first rises through zero at 0.47 eV, but with an ε₂ of 62 that is too damped to count as a plasmon. The lowest zero that is sharp, or has little loss, is the plasmon at 12.79 eV.", "For light polarised along c, the ε₂ of the transitions between bands is already over 1 at 0.3 eV, the lowest energy that is looked at, so no onset is given. A clear window, in which it stays under 1 just above the plasmon, is looked for only where the plasmon lies under 5 eV.", "At 633 nm, depending on the polarisation, it reflects 52% across c and 45% along c, a contrast of 7 points.", "The absorption of a small sphere of it in water has no strong, clear peak between 0.5 and 5 eV, but rises to 38 μm² per μm³ by 5 eV. The sphere's plasmon needs ε₁ near −3.5 and a small ε₂.", "From 0.65 eV to 1.51 eV, ε₁ is negative for one polarisation and positive for another, and that is the widest of several such stretches. But to count as hyperbolic it has to be larger in size than ε₂ in both, and no such range is 0.05 eV wide. Within that stretch it comes nearest at 1.41 eV, where ε is 7.6 + 24i across c and −4.5 + 14i along c."]}, "run_times": {"this_property": ["r²SCAN single point with independent-particle optics (20 atoms, 224 k-points, 112-point k-mesh for the optics, 288 bands, k·p interpolation between the k-points): 6.7 min on 4 vCPUs (Intel Xeon)."]}}